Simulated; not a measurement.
{"formula": "Sc2RhSi3", "space_group": "Cm", "property": "plasma frequency and Fermi velocity", "method": {"name": "r²SCAN", "program": "The DFT code and BoltzTraP2 26.3.1", "known_error": "In our tests on 28 metals, its plasma frequencies missed the measured ones by 13% in the median and were mostly too high, most of all in the magnets Fe and FeSn, at 1.7 and 2.6 times the measured."}, "notes": ["BoltzTraP2 interpolated the bands from 1614 irreducible k-points. The sums over the Fermi surface are at 300 K, without spin–orbit coupling. The plasma frequency is Drude's, unscreened. All electrons are taken to have one mean free path λ, which isn't calculated. Correlations that make electrons heavier are left out."], "caution": "The crystal's structure or ground state is in some doubt; see the notes after the results.", "structure": {"cell": {"a": 9.611, "b": 4.107, "c": 6.472, "beta": 130.96}, "sites": [["Sc", "2a", 0, 0, 0], ["Sc", "2a", 0.1059, 0, 0.6018], ["Rh", "2a", 0.3812, 0, 0.5634], ["Si", "2a", 0.3849, 0, 0.189], ["Si", "2a", 0.6923, 0, 0.9664], ["Si", "2a", 0.7168, 0, 0.4005]], "relaxed_in": "r²SCAN", "starting_structure": "a calculated one from the Alexandria database"}, "values": {"plasma_frequency_eV": 3.55, "rms_fermi_velocity_1e5_m_per_s": 3.66, "resistivity_times_mean_free_path_1e-16_ohm_m2": 15.7, "lowest_plasma_frequency_eV": 3.12, "highest_plasma_frequency_eV": 3.96, "resistivity_times_mean_free_path_along_best_axis_1e-16_ohm_m2": 12.5, "resistivity_times_mean_free_path_along_worst_axis_1e-16_ohm_m2": 19.2}, "ground_state": {"method": "r²SCAN", "program": "dft", "energy_above_hull_meV_per_atom": 95, "magnetic_order": "none"}, "notes_on_the_results": {"notes": ["The plasma frequency is 3.96 eV at 5° from the normal to the bc plane, 3.53 along b and 3.12 at 5° from c, with a root mean square of 3.55. On their own k-mesh, these sums have 0.58 states per eV and atom at the Fermi level.", "The resistivity times λ is 12.5 × 10⁻¹⁶ Ω m² at 6° from the normal to the bc plane, 16.9 along b and 19.2 at 6° from c, with a harmonic mean of 15.7.", "The remaining notes are on the crystal's structure and ground state.", "Another structure of this formula, one built by analogy in space group P6_3/mmc, lies 52 meV per atom below the crystal."]}, "run_times": {"this_property": ["r²SCAN single point with band energies (6 atoms, 480 k-points, bands at 216 k-points): 61 s on 4 vCPUs (Intel Xeon).", "r²SCAN single point with band energies, 4 runs (6 atoms, 480 k-points): from 13 s (bands at 320 k-points) to 46 s (bands at 1,614 k-points) on 16 vCPUs (Intel Xeon), summing to 97 s.", "BoltzTraP2, band interpolation and Boltzmann transport, 3 runs (6 atoms, 4 bands): from 3 s (216 irreducible k-points) to 10 s (1,614 irreducible k-points) on 4 vCPUs (AMD EPYC), summing to 17 s.", "Together these used 31 vCPU-minutes."]}}